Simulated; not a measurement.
{"formula": "Mg4CuAu3", "space_group": "R-3m", "property": "plasma frequency and Fermi velocity", "method": {"name": "r²SCAN", "program": "The DFT code and BoltzTraP2 26.3.1", "known_error": "In our tests on 28 metals, its plasma frequencies missed the measured ones by 13% in the median and were mostly too high, most of all in the magnets Fe and FeSn, at 1.7 and 2.6 times the measured."}, "notes": ["BoltzTraP2 interpolated the bands from 1248 irreducible k-points. The sums over the Fermi surface are at 300 K, without spin–orbit coupling. The plasma frequency is Drude's, unscreened. All electrons are taken to have one mean free path λ, which isn't calculated. Correlations that make electrons heavier are left out."], "values": {"plasma_frequency_eV": 8.07, "rms_fermi_velocity_1e5_m_per_s": 12.5, "resistivity_times_mean_free_path_1e-16_ohm_m2": 9.71, "lowest_plasma_frequency_eV": 7.77, "highest_plasma_frequency_eV": 8.22, "resistivity_times_mean_free_path_along_best_axis_1e-16_ohm_m2": 9.38, "resistivity_times_mean_free_path_along_worst_axis_1e-16_ohm_m2": 10.4}, "structure": {"cell": {"a": 4.571, "c": 22.484}, "sites": [["Mg", "6c", 0, 0, 0.1244], ["Mg", "6c", 0, 0, 0.3748], ["Cu", "3a", 0, 0, 0], ["Au", "3b", 0, 0, 0.5], ["Au", "6c", 0, 0, 0.2537]], "relaxed_in": "r²SCAN", "starting_structure": "a calculated one from the Alexandria database"}, "ground_state": {"method": "r²SCAN", "program": "dft", "energy_above_hull_meV_per_atom": 22, "magnetic_order": "none"}, "notes_on_the_results": {"notes": ["The plasma frequency is 8.22 eV in the ab plane and 7.77 along c, with a root mean square of 8.07. On their own k-mesh, these sums have 0.27 states per eV and atom at the Fermi level.", "The resistivity times λ is 9.38 × 10⁻¹⁶ Ω m² in the ab plane and 10.4 along c, with a harmonic mean of 9.71."]}, "run_times": {"this_property": ["r²SCAN single point with band energies (8 atoms, 392 k-points, bands at 58 k-points): 17 s on 4 vCPUs (AMD EPYC).", "r²SCAN single point with band energies, 6 runs (8 atoms, 392 k-points): from 9 s (bands at 169 k-points) to 22 s (bands at 320 k-points) on 16 vCPUs (AMD EPYC), summing to 87 s.", "BoltzTraP2, band interpolation and Boltzmann transport, 4 runs (8 atoms, 5 bands): from 15 s (169 irreducible k-points) to 25 s (1,248 irreducible k-points) on 4 vCPUs (AMD EPYC), summing to 72 s.", "Together these used 29 vCPU-minutes."]}}